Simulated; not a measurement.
{"formula": "WIr2", "space_group": "Cmcm", "property": "optical response and colour of a metal", "method": {"name": "r²SCAN", "program": "dft", "known_error": "In our tests on 21 metals, its reflectance near 633 nm missed the measured one by 4 percentage points in the median, but by 19 to 28 in copper, TiN and AuAl₂, and in an earlier test by 38 in VN."}, "notes": ["The spectrum is that of independent particles, without local fields or spin–orbit coupling. The free electrons' damping isn't calculated, but taken as 0.1 eV. The transitions between bands are smeared by 0.1 eV, and their lifetimes, which would smooth peaks and dips, are left out.", "A reflectance is a flat surface's at normal incidence, and the colour is that of its mirror reflection in daylight. They and ε are means over polarisations. The film is free-standing and has that mean ε, and the sunlight is AM1.5G. The sphere is far smaller than the wavelength, and a value for a range is a mean over photon energy.", "The lowest plasmon is taken as the first energy at which ε₁ rises through zero with an ε₂ under 2, or under 5 if that zero is sharp."], "caution": "The crystal's structure or ground state is in some doubt; see the notes after the results.", "structure": {"cell": {"a": 2.771, "b": 14.372, "c": 4.402}, "sites": [["W", "4c", 0, 0.1116, 0.25], ["Ir", "4c", 0, 0.4439, 0.25], ["Ir", "4c", 0, 0.7757, 0.25]], "relaxed_in": "r²SCAN", "starting_structure": "a calculated one from the Alexandria database"}, "values": {"unscreened_plasma_energy_of_free_electrons_eV": 5.76, "least_unscreened_plasma_energy_over_polarisations_eV": 4.17, "polarisation_of_plasmon_and_onset": "along a", "lowest_plasmon_eV": null, "interband_onset_eV": null, "reflectance_percent": {"450 nm": 58, "550 nm": 57, "633 nm": 57, "650 nm": 57}, "permittivity_at_633_nm": {"ε1": 12, "ε2": 31}, "interband_ε2": {"0.5 eV": 44, "0.75 eV": 27, "1 eV": 24, "1.25 eV": 26, "1.5 eV": 30, "2 eV": 31, "3 eV": 31, "5 eV": 15}, "colour_CIELAB": {"L*": 80, "a*": 0, "b*": -1, "C*": 1}, "sunlight_absorbed_by_an_opaque_piece_percent": 40, "daylight_through_a_10_nm_film_percent": 13, "width_of_hyperbolic_range_eV": 0.0, "absorption_of_a_small_sphere_in_water_um2_per_um3": {"400 to 700 nm": 7.2, "700 to 1350 nm": 3.9}, "mean_interband_ε2_from_800_to_2500_nm": 28}, "ground_state": {"method": "r²SCAN", "program": "dft", "energy_above_hull_meV_per_atom": 23, "magnetic_order": "none"}, "notes_on_the_results": {"notes": ["The free electrons' plasma energy is 5.76 eV (7.2 along a, 4.2 along b and 5.5 along c). The plasmon is given for light polarised along a, where the crystal conducts best. That polarisation's ε₁ first rises through zero at 1.28 eV, but with an ε₂ of 22 that is too damped to count as a plasmon. That polarisation has no plasmon up to 24 eV.", "Up to 8 eV, the mean ε₂ of the transitions between bands has a local peak of 31 at 1.8 eV. For light polarised along a, the ε₂ of the transitions between bands is already over 1 at 0.3 eV, the lowest energy that is looked at, so no onset is given.", "At 633 nm, depending on the polarisation, it reflects 56% along a, 54% along b and 61% along c, a contrast of 7 points.", "The absorption of a small sphere of it in water has no strong, clear peak between 0.5 and 5 eV, but rises to 33 μm² per μm³ by 5 eV. The sphere's plasmon needs ε₁ near −3.5 and a small ε₂.", "From 3.32 eV to 3.83 eV, ε₁ is negative for one polarisation and positive for another, and that is the widest of several such stretches. But to count as hyperbolic it has to be larger in size than ε₂ in both, and no such range is 0.05 eV wide. Within that stretch it comes nearest at 3.66 eV, where ε is −0.63 + 27i along a, 4.0 + 33i along b and −3.6 + 29i along c.", "The remaining notes are on the crystal's structure and ground state.", "The crystal lies 23 meV per atom above another structure of this formula, one from Alexandria in space group Pnma."]}, "run_times": {"this_property": ["r²SCAN single point with independent-particle optics (6 atoms, 864 k-points, 432-point k-mesh for the optics, 109 bands, k·p interpolation between the k-points): 2.5 min on 4 vCPUs (Intel Xeon)."]}}